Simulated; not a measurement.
{"formula": "TaNbO5", "space_group": "Cc", "property": "Pockels effect", "method": {"name": "r²SCAN perturbation theory for χ⁽²⁾, the Raman tensors, the Born charges and the vibrations at Γ, in a clamped cell at 0 K and at low optical frequency", "program": "The DFT code, with our own scripts for combining those by Veithen, Gonze and Ghosez's formula", "known_error": "In our tests on ten bulk crystals with gaps over 1.5 eV in r²SCAN, a main entry was typically 16% from the measured one and 0.6 to 1.3 times it, but three or four times off against films of AlN and GaN, and other entries were rougher."}, "notes": ["r is in Voigt's notation, with x along a, y along b and z normal to both. Symmetry gives the entries that aren't listed, and all change sign in the inverted crystal.", "Each largest value is over all polarisations of the light and directions of the field. The field's sense, which isn't given, is the one that makes r positive, and its parts' signs follow that.", "A field E changes the refractive index n by −n³rE/2.", "The electrons' and the ions' parts are given for the six largest entries only.", "The values leave out spin–orbit coupling.", "The remaining notes are on the crystal's structure and ground state.", "Another structure of this formula, one from our own calculations in space group P-1, lies 47 meV per atom below the crystal.", "In a wide-gap oxide of Ti, V, Nb, Ta, Mo or W, the gap in r²SCAN is typically 0 to 15% below the measured edge of absorption, by our tests."], "values": {"largest_r_pm_per_V": 18.2, "largest_n3r_pm_per_V": 216, "largest_n3r_over_the_permittivity_along_the_field_pm_per_V": 6.79, "of_the_largest_r": {"light_polarised": "at θ = 80° from z and φ = 180° from x", "field": "at θ = 83° from z and φ = 0° from x", "electrons_part_pm_per_V": 2.34, "ions_part_pm_per_V": 15.9, "clamped_permittivity_along_the_field": 37.4, "vibrations_that_give_most": [{"frequency_cm-1": 156, "part_pm_per_V": 3.76, "kinetic_energy": "64% on O and 27% on Ta"}, {"frequency_cm-1": 211, "part_pm_per_V": 3.36, "kinetic_energy": "82% on O and 15% on Ta"}, {"frequency_cm-1": 231, "part_pm_per_V": 2.64, "kinetic_energy": "87% on O"}]}, "of_the_largest_n3r": {"light_polarised": "along a", "field": "at θ = 80° from z and φ = 0° from x", "refractive_index": 2.303, "r_pm_per_V": 17.6, "electrons_part_pm_per_V": 2.23, "ions_part_pm_per_V": 15.4, "vibrations_that_give_most": [{"frequency_cm-1": 211, "part_pm_per_V": 3.29, "kinetic_energy": "82% on O and 15% on Ta"}, {"frequency_cm-1": 156, "part_pm_per_V": 3.22, "kinetic_energy": "64% on O and 27% on Ta"}]}, "of_the_largest_n3r_over_the_permittivity": {"light_polarised": "at θ = 83° from z and φ = 180° from x", "field": "at θ = 62° from z and φ = 180° from x", "refractive_index": 2.269, "r_pm_per_V": 14.8, "electrons_part_pm_per_V": 2.08, "ions_part_pm_per_V": 12.7, "clamped_permittivity_along_the_field": 25.4, "vibrations_that_give_most": [{"frequency_cm-1": 156, "part_pm_per_V": 3.64, "kinetic_energy": "64% on O and 27% on Ta"}, {"frequency_cm-1": 211, "part_pm_per_V": 1.82, "kinetic_energy": "82% on O and 15% on Ta"}]}, "r_pm_per_V": {"r11": -17.4, "r33": 9.38, "r42": 8.33, "r62": -8.14, "r23": 4.69, "r51": 3.61, "r21": -3.26, "r13": -3.18, "r53": -1.7, "r31": -0.57}, "electrons_parts_pm_per_V": {"r11": -2.29, "r33": 0.9, "r42": 0.38, "r62": -0.41, "r23": 0.31, "r51": 0.45}, "ions_parts_pm_per_V": {"r11": -15.1, "r33": 8.49, "r42": 7.95, "r62": -7.73, "r23": 4.38, "r51": 3.16}, "refractive_indices_for_light_polarised": {"at θ = 29° from z and φ = 180° from x": 2.105, "along b": 2.276, "at θ = 61° from z and φ = 0° from x": 2.379}}, "structure": {"cell": {"a": 8.301, "b": 6.425, "c": 7.726, "beta": 117.77}, "sites": [["Ta", "4a", 0, 0.0145, 0], ["Nb", "4a", 0.0032, 0.4426, 0.3179], ["O", "4a", 0.0026, 0.0965, 0.2367], ["O", "4a", 0.0305, 0.2961, 0.9322], ["O", "4a", 0.2405, 0.4505, 0.3386], ["O", "4a", 0.2679, 0.0347, 0.6163], ["O", "4a", 0.4852, 0.2049, 0.0181]], "relaxed_in": "r²SCAN", "starting_structure": "a calculated one from the Alexandria database"}, "ground_state": {"method": "r²SCAN", "program": "dft", "energy_above_hull_meV_per_atom": 50, "magnetic_order": "none"}, "notes_on_the_results": {"notes": ["The electrons' response keeps r²SCAN's own gap, which is about 3.3 eV on its k-mesh, though a mesh can miss the band edges. The cell is clamped, as above its acoustic resonances, so the part that a piezoelectric strain adds is left out."]}, "run_times": {"this_property": ["r²SCAN DFPT Raman tensors and χ⁽²⁾ with their ground state (14 atoms, 18 k-points, 100-point k-mesh for the density and further k-points of its own for the field's response): 95 s on 16 vCPUs (Intel Xeon).", "r²SCAN DFPT Γ-point phonons, permittivity and Born charges with their ground state (14 atoms, 60 k-points, further k-points of its own for the field's response): 71 s on 16 vCPUs (Intel Xeon).", "Together these used 44 vCPU-minutes."]}}